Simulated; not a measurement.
{"formula": "Mg4Ta2O9", "space_group": "P-3c1", "property": "a first look at the phonon spectrum and its stability", "method": {"name": "harmonic phonons in a learned potential, starting from the crystal as relaxed in r²SCAN", "program": "the learned potential PET-MAD", "settings": {"potential": "PET-MAD"}, "run_in": "PET-MAD", "by_quantity": ["standard entropy: PET-MAD, harmonic, on a structure that the potential relaxed and DFT didn't, at 298 K", "heat capacity: PET-MAD, harmonic, at constant volume, on a structure that the potential relaxed and DFT didn't, at 298 K", "highest phonon at Γ without LO–TO splitting: PET-MAD, harmonic, on a structure that the potential relaxed and DFT didn't"], "in_general": "The potential, and not DFT, relaxes the crystal. Force constants come from moving each atom in a supercell. A potential has no electric fields or spins, so the LO–TO splitting is missing. In PET-MAD, 14 of 217 non-magnetic crystals known at room temperature have imaginary modes, and nine in ten of the stable ones' entropies lie within 8% of measured ones (CRC Handbook; Robie and Hemingway, 1995). The potential gives the forces, and no DFT is run. Our own scripts relax the crystal, and find the force constants and frequencies at the calculated wavevectors. phonopy interpolates, and the scripts sum over its modes."}, "notes": ["Harmonic phonons in the learned potential PET-MAD, which learned r²SCAN, from moving each atom in a supercell at least 10 Å across. The potential itself relaxed the crystal, to 10.74 Å³ per atom, and every value here is for that structure, which DFT didn't relax. The potential has no electric fields, so a polar insulator's LO–TO splitting is missing, and the top of its spectrum may be too low.", "Dispersion: every mode's frequency in cm⁻¹ along three lines from Γ, in the reciprocal axes of the conventional cell, up to the wave that doubles the primitive cell. A point with * is interpolated."], "structure": {"cell": {"a": 5.155, "c": 14.029}, "sites": [["Mg", "4d", "1/3", "2/3", 0.0162], ["Mg", "4d", "1/3", "2/3", 0.3094], ["Ta", "4c", 0, 0, 0.1427], ["O", "6f", 0.2885, 0, 0.25], ["O", "12g", 0.0287, 0.3467, 0.9153]], "relaxed_in": "r²SCAN", "starting_structure": "a measured one from the Crystallography Open Database"}, "values": {"has_no_imaginary_phonon_by_a_learned_potential": true, "lowest_optical_phonon_at_Γ_(negative_if_imaginary)_by_a_learned_potential_in_cm⁻¹": 78, "highest_phonon_at_Γ_without_the_LO_shift_by_a_learned_potential_in_cm⁻¹": 820, "lowest_phonon_among_the_waves_that_double_the_cell_(negative_if_imaginary)_by_a_learned_potential_in_cm⁻¹": 41, "most_imaginary_phonon_(negative_or_0_if_there_is_none)_by_a_learned_potential_in_cm⁻¹": 0, "top_of_the_phonon_spectrum_by_a_learned_potential_in_cm⁻¹": 821, "mean_phonon_frequency_by_a_learned_potential_in_cm⁻¹": 383, "ratio_of_the_lowest_phonon_gap's_upper_edge_to_its_lower_(1_if_there_is_no_gap)_by_a_learned_potential": 1.23, "zero-point_energy_by_a_learned_potential_in_meV_per_atom": 71.3, "vibrational_entropy_at_298_K_by_a_learned_potential_in_J/(K·mol_of_atoms)": 16.6, "harmonic_heat_capacity_at_298_K_by_a_learned_potential_in_J/(K·mol_of_atoms)": 18.6}, "notes_on_the_results": {"notes": ["Stability: no mode is imaginary at the wavevectors that were calculated, and the interpolation finds none between them, though it can miss a weak instability to a uniform strain.", "At Γ the optical modes are at 78 (×2), 81 (×2), 118 (×2), 121, 186, 195, 199, 217, 217, 220 (×2), 235 (×2), 248, 253 (×2), 264 (×2), 277, 291, 299 (×2), 303 (×2), 306 (×2), 314 (×2), 320 (×2), 322, 326, 333 (×2), 355 (×2), 356, 357 (×2), 358, 372, 376 (×2), 379 (×2), 386, 389, 395 (×2), 404, 411 (×2), 411 (×2), 424 (×2), 424, 451, 461, 473 (×2), 475 (×2), 514, 568 (×2), 569 (×2), 596, 606 (×2), 608 (×2), 617, 624, 656 (×2), 658 (×2), 716, 745, 790, 808 and 820 cm⁻¹. The whole spectrum's top is 821 cm⁻¹.", "On the zone's boundary, where a wave doubles the cell, the lowest mode at each point is 41 cm⁻¹ at A, 95 cm⁻¹ at M and 102 cm⁻¹ at L. The softest has 62% of its kinetic energy on Ta, 23% on O and 15% on Mg, and moves the atoms mostly perpendicular to c.", "Branches, with each element's share of their kinetic energy: 10 from 0 to 146 cm⁻¹ (80% Ta, 13% O); 80 from 180 to 821 cm⁻¹ (66% O, 29% Mg). The gap between them is 34 cm⁻¹ wide, and the frequency of its upper edge is 1.23 times that of its lower edge.", "The mean frequency is 383 cm⁻¹. By element it is 320 for Mg, 181 for Ta and 456 for O. At 298 K the root-mean-square displacement along one axis, averaged over all directions, is 0.071 Å for Mg, 0.055 Å for Ta and 0.072 Å for O.", "The zero-point energy is 71.3 meV per atom, and the vibrational free energy, with it, is 50 meV per atom at 298 K, −27 at 600 K and −184 at 1000 K. At 298 K the entropy is 16.6 and the heat capacity at constant volume 18.6 J/(K·mol of atoms), which is 74% of 3R. These leave out anharmonicity, thermal expansion and any part of the electrons or spins.", "Along (ζ, 0, 0), ζ = 0: 0 (×3), 78 (×2), 81 (×2), 118 (×2), 121, 186, 195, 199, 217, 217, 220 (×2), 235 (×2), 248, 253 (×2), 264 (×2), 277, 291, 299 (×2), 303 (×2), 306 (×2), 314 (×2), 320 (×2), 322, 326, 333 (×2), 355 (×2), 356, 357 (×2), 358, 372, 376 (×2), 379 (×2), 386, 389, 395 (×2), 404, 411 (×2), 411 (×2), 424 (×2), 424, 451, 461, 473 (×2), 475 (×2), 514, 568 (×2), 569 (×2), 596, 606 (×2), 608 (×2), 617, 624, 656 (×2), 658 (×2), 716, 745, 790, 808, 820; ζ = 1/4*: 57, 74, 87, 102, 104, 104, 114, 114, 118, 118, 186, 190, 194, 209, 211, 212, 220, 231, 232, 240, 252, 255, 258, 260, 270, 275, 283, 285, 287, 294, 296, 299, 304, 320, 321, 322, 329, 330, 333, 335, 345, 348, 355, 355, 358, 361, 367, 378, 380, 385, 390, 390, 391, 398, 403, 406, 410, 411, 416, 419, 440, 449, 450, 452, 459, 461, 480, 480, 500, 515, 549, 561, 562, 565, 583, 587, 608, 612, 619, 620, 650, 659, 660, 676, 688, 715, 755, 786, 796, 800; ζ = 1/2: 95, 105, 106, 107, 108, 114, 116, 124, 130, 146, 180, 186, 193, 202, 208, 208, 213, 220, 221, 233, 240, 253, 258, 267, 268, 281, 282, 288, 289, 294, 298, 302, 303, 304, 308, 321, 328, 334, 334, 337, 338, 338, 351, 357, 360, 365, 372, 373, 378, 385, 386, 389, 390, 391, 406, 407, 414, 419, 421, 428, 431, 433, 447, 459, 459, 468, 486, 491, 512, 513, 521, 524, 570, 572, 576, 583, 591, 595, 636, 645, 646, 650, 688, 696, 747, 752, 753, 761, 787, 788.", "Along (ζ, ζ, 0), ζ = 0: as above; ζ = 1/3*: 97, 111 (×2), 114 (×2), 115, 131 (×2), 141 (×2), 185, 186, 194 (×2), 199, 202 (×2), 210, 213, 227, 248 (×2), 270 (×2), 274, 276 (×2), 287, 296 (×2), 297, 299, 300 (×2), 313 (×2), 315 (×2), 330 (×2), 347 (×2), 356, 364, 364, 370, 371 (×2), 380 (×2), 381, 387, 390, 391, 398 (×2), 420 (×2), 428, 440, 443 (×2), 447 (×2), 458 (×2), 483, 496 (×2), 503 (×2), 513, 578 (×2), 580, 585 (×2), 591, 640 (×2), 646 (×2), 729 (×2), 741 (×2), 748, 761, 783, 796; ζ = 1/2: 95, 105, 106, 107, 108, 114, 116, 124, 130, 146, 180, 186, 193, 202, 208, 208, 213, 220, 221, 233, 240, 253, 258, 267, 268, 281, 282, 288, 289, 294, 298, 302, 303, 304, 308, 321, 328, 334, 334, 337, 338, 338, 351, 357, 360, 365, 372, 373, 378, 385, 386, 389, 390, 391, 406, 407, 414, 419, 421, 428, 431, 433, 447, 459, 459, 468, 486, 491, 512, 513, 521, 524, 570, 572, 576, 583, 591, 595, 636, 645, 646, 650, 688, 696, 747, 752, 753, 761, 787, 788.", "Along (0, 0, ζ), ζ = 0: as above; ζ = 1/4*: 21 (×2), 41, 61 (×2), 95 (×2), 106, 116 (×2), 190, 194, 201, 209, 222 (×2), 227, 232 (×2), 245, 256 (×2), 264 (×2), 280, 298 (×2), 300, 303 (×2), 304 (×2), 312 (×2), 324 (×2), 328, 332 (×2), 352, 354, 356 (×2), 357 (×2), 359, 372, 376 (×2), 378 (×2), 384, 397 (×2), 405, 405 (×2), 406, 416 (×2), 423 (×2), 444, 452, 458, 473 (×2), 474 (×2), 513, 569 (×2), 569 (×2), 603, 606 (×2), 608 (×2), 620, 627, 656 (×2), 658 (×2), 706, 749, 789, 796, 816; ζ = 1/2: 41 (×4), 76 (×2), 108 (×4), 193 (×2), 204 (×2), 226 (×4), 237 (×2), 262 (×4), 288 (×2), 299 (×4), 308 (×4), 329 (×4), 342 (×2), 357 (×4), 361 (×2), 376 (×4), 378 (×2), 400 (×4), 409 (×2), 420 (×4), 454 (×2), 474 (×4), 499 (×2), 569 (×4), 607 (×4), 612 (×2), 657 (×4), 674 (×2), 775 (×2), 789 (×2)."]}, "run_times": {"this_calculation": ["The learned potential PET-MAD, relaxation, and finite-displacement phonons in a supercell (240 atoms, 180 displacements): 2.8 min on 4 vCPUs (AMD EPYC).", "phonopy, phonon spectrum and thermal properties from given force constants (30 atoms): 4 s on 4 vCPUs (Intel Xeon).", "phonopy, phonon dispersion from given force constants (30 atoms): 1 s on 4 vCPUs (Intel Xeon).", "Together these used 11 vCPU-minutes."]}}